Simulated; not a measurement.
{"formula": "CsBi", "space_group": "P2_1/c", "property": "spin–orbit splittings at the band edges", "method": {"name": "r²SCAN with spin–orbit coupling", "program": "dft", "known_error": "In our tests on 11 semiconductors with no atom heavier than tellurium, r²SCAN's split-off energies were typically 5% under the measured ones (in Carrier and Wei, arXiv:cond-mat/0403409), while its gaps are usually too narrow, and its spin splittings have had only one test against measurement (Sakano et al., arXiv:1205.3005)."}, "notes": ["The bands, and so the gap, were made self-consistent with spin–orbit coupling, with no atom moved.", "The crystal has an inversion, which with time reversal keeps every level twofold, so no band's spins are split.", "Coordinates of k are in the reciprocal axes of the conventional cell.", "The remaining notes are on the crystal's structure and ground state.", "The ground state's band edges weren't searched for again with spin–orbit coupling, so its gap with that may be too wide. The ground state's two gaps alone don't show whether spin–orbit coupling has inverted the bands.", "Without spin–orbit coupling, the gap in r²SCAN+rVV10 of a compound of Pb, Bi or Po can be far wider than the real one, as it is in PbTe and Bi₂Te₃."], "caution": "Some of these results are doubtful; see the notes after them.", "structure": {"cell": {"a": 15.297, "b": 7.638, "c": 14.441, "beta": 113.87}, "sites": [["Cs", "4e", 0.1058, 0.1996, 0.4718], ["Cs", "4e", 0.1582, 0.5781, 0.6842], ["Cs", "4e", 0.3458, 0.6226, 0.047], ["Cs", "4e", 0.3808, 0.1428, 0.8684], ["Bi", "4e", 0.0731, 0.7029, 0.3756], ["Bi", "4e", 0.1, 0.0664, 0.7331], ["Bi", "4e", 0.3972, 0.1034, 0.1458], ["Bi", "4e", 0.4326, 0.6625, 0.8146]], "relaxed_in": "r²SCAN+rVV10", "starting_structure": "a calculated one from the Materials Project"}, "values": {"r²SCAN_gap_without_the_coupling_eV": 0.48, "r²SCAN_gap_with_the_coupling_eV": 0.4, "valence_top_at": "near k = (0, 0.25, 0)", "conduction_bottom_at": "Γ", "valence_spin_splitting_meV": 0, "valence_spin_splitting_coefficient_α_eV_Å": 0, "conduction_spin_splitting_meV": 0, "conduction_spin_splitting_coefficient_α_eV_Å": 0}, "ground_state": {"method": "r²SCAN+rVV10", "program": "dft", "energy_above_hull_meV_per_atom": 0, "magnetic_order": "none"}, "notes_on_the_results": {"notes": ["In so narrow a gap the coupling may have inverted the bands, which this calculation doesn't check.", "Without the coupling, neither edge is a threefold level that lies clear of the other bands, so no split-off energy is given."]}, "run_times": {"this_property": ["r²SCAN single point (32 atoms, 9 k-points): 25 s on 4 vCPUs (AMD EPYC).", "r²SCAN single point (32 atoms, 32 k-points): 22 s on 16 vCPUs (AMD EPYC).", "r²SCAN single point with band energies, 2 runs (32 atoms, 16 k-points): 22 s (bands at 5 k-points) and 49 s (bands at 46 k-points) on 16 vCPUs (AMD EPYC).", "r²SCAN+SOC single point with band energies (32 atoms, 12 k-points, with a search for the band edges over many further k-points): 71 s on 16 vCPUs (AMD EPYC).", "Together these used 45 vCPU-minutes."]}}